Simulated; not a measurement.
{"formula": "Cu10Sb3", "space_group": "P6_3/m", "property": "pair of antisites", "of": {"defect": "Cu and Sb on each other's sites", "charge": 0}, "method": {"name": "r²SCAN supercell, relaxed in a fixed cell", "program": "dft", "known_error": "It wasn't checked against measurement; in our tests larger cells changed it by up to 0.52 eV, and may change it by more where the two atoms aren't neighbours or leave their sites."}, "notes": ["Two nearby atoms of unlike elements, from among Cu and Sb, were exchanged in a supercell of 78 atoms that repeats every 10.0 Å, and all atoms were relaxed in the fixed cell.", "An element's sites are numbered in the order in which the structure lists them.", "The values leave out spin–orbit coupling."], "structure": {"cell": {"a": 10.01, "c": 4.256}, "sites": [["Cu", "2c", "1/3", "2/3", 0.25], ["Cu", "6h", 0.0233, 0.4414, 0.25], ["Cu", "6h", 0.1652, 0.0492, 0.25], ["Cu", "6h", 0.5046, 0.2954, 0.25], ["Sb", "6h", 0.1067, 0.7432, 0.25]], "relaxed_in": "r²SCAN", "starting_structure": "a calculated one from the Materials Project"}, "values": {"energy_to_exchange_two_nearby_atoms_eV": 0.96}, "ground_state": {"method": "r²SCAN", "program": "dft", "energy_above_hull_meV_per_atom": 86, "magnetic_order": "none"}, "notes_on_the_results": {"notes": ["The cheapest pair is Cu4–Sb (2.72 Å), whose exchange takes 0.96 eV.", "The mean distance to the atoms that were nearest to each site goes from 2.64 to 2.79 Å with Sb on Cu4's site (8 Cu and 1 Sb, which end at 2.57 to 3.11 Å) and from 2.76 to 2.66 Å with Cu on Sb's site (11 Cu and 1 Sb, which end at 2.51 to 3.05 Å). Those atoms are each site's nearest before the swap, and needn't be so afterwards. The only distance that shortens by 0.4 Å or more, to under 3.6 Å, is Cu–Sb, from 3.83 to 3.26 Å.", "One Cu lies 6.4 Å away, about as far as the supercell reaches, yet its bond to one Cu, which is 5.1 Å from the defect, goes from 2.78 to 2.67 Å. So the distortion may be that of the defect and its copies together, and a lone one's may differ. A learned potential (PET-OMat) gave DFT its first guesses, and found no other low minimum by pushing the atoms around this pair, leaving aside any in which it goes back. Also relaxed: Cu1–Sb (2.73 Å), 0.05 eV higher; Cu4–Sb (2.88 Å), 0.18 eV higher; Cu2–Sb (2.70 Å), 0.27 eV higher; Cu2–Sb (2.69 Å), 0.42 eV higher; Cu3–Sb (2.77 Å), 0.52 eV higher; Cu3–Sb (2.82 Å), 0.54 eV higher; Cu3–Sb (2.80 Å), 0.55 eV higher; Cu2–Sb (2.81 Å), 0.61 eV higher. Part of that comparison is only on the relaxation's coarser k-points."]}, "run_times": {"this_property": ["The learned potential PET-OMat, relaxations of a supercell with an antisite pair (78 atoms, 9 defect positions): 88 s on 16 vCPUs (AMD EPYC).", "r²SCAN relaxation in a fixed cell (78 atoms, 3×3×3 k-mesh, 5 steps): 9 s on one H100 GPU.", "r²SCAN relaxation in a fixed cell, 9 runs (78 atoms, 3×3×3 k-mesh): from 77 s to 4.9 min (both of those: 5 steps) on 16 vCPUs, summing to 28 min.", "r²SCAN single point, 6 runs (78 atoms): from 1.8 min (3×3×3 k-mesh, spin-polarised) to 16 min (180 k-points) on 16 vCPUs, summing to 48 min.", "r²SCAN single point, 7 runs (78 atoms, 3×3×3 k-mesh, spin-polarised): 8 to 10 s each on one H100 GPU, summing to 61 s.", "r²SCAN single point, 9 runs: from 19 s (26 atoms, 81 k-points) to 36 min (78 atoms, 3×3×3 k-mesh, spin-polarised) on 4 vCPUs, summing to 88 min.", "Together these used 26 vCPU-hours and 70 s of an H100.", "Its runs, timed or not, include those on the perfect crystal."]}}